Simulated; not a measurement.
{"formula": "RhPtAu2", "space_group": "P4mm", "property": "Mössbauer parameters", "of": {"nucleus": "197Au"}, "method": {"name": "r²SCAN", "program": "dft", "known_error": "Those of linear gold(I) were 11 to 38% too small, and those of square-planar gold(III) up to 1.9 mm/s off, most of all where the measured one is near zero. These runs use the DFT code's usual PAW data, as the ground state did."}, "notes": ["The hyperfine field rests on the calculated magnetic order, leaves out its orbital and dipolar parts, which can be as large, and isn't given as a value. It has hardly been tested at this nucleus, and may be several times off.", "Spin–orbit coupling is left out, which can move the gradients at and beside Pt and Au. In our tests it moved some heavy elements' by next to nothing, and Bi's in Bi₂Se₃ by over half.", "The gradients are those of the magnetic state, whose order, uneven filling of the orbitals or slight distortion can give a site a gradient or an asymmetry that the structure's symmetry forbids.", "The remaining notes are on the crystal's structure and ground state.", "The magnetic orders were compared without spin–orbit coupling, which is strong on Rh, and can change which is lowest.", "r²SCAN can give a metal moments that are too large, or that the real one lacks, and can choose the wrong order."], "caution": "Some of these results are doubtful; see the notes after them.", "values": {"sites": {"Au1": {"isomer_shift_mm_per_s": null, "quadrupole_splitting_mm_per_s": 0.18, "Vzz_1e21_V_per_m2": 1.68, "asymmetry": 0, "Vzz_axis": "along c", "contact_hyperfine_field_T": null}, "Au2": {"isomer_shift_mm_per_s": null, "quadrupole_splitting_mm_per_s": 0.16, "Vzz_1e21_V_per_m2": 1.51, "asymmetry": 0, "Vzz_axis": "along c", "contact_hyperfine_field_T": null}}}, "structure": {"cell": {"a": 2.815, "c": 8.118}, "sites": [["Rh", "1a", 0, 0, 0], ["Pt", "1b", 0.5, 0.5, 0.2242], ["Au", "1a", 0, 0, 0.4824], ["Au", "1b", 0.5, 0.5, 0.7508]], "relaxed_in": "r²SCAN", "starting_structure": "a calculated one from the Alexandria database"}, "ground_state": {"method": "r²SCAN", "program": "dft", "energy_above_hull_meV_per_atom": 64, "magnetic_order": "antiferromagnetic"}, "notes_on_the_results": {"notes": ["The parameters are for atoms at rest. Velocities are for the γ ray of 77.3 keV. The splitting has the sign of eQVzz, for the ground level's tabulated quadrupole moment Q of +547 mb (Stone, IAEA, INDC(NDS)-0833, 2021). A site's number counts its element's sites in the structure's order.", "At Au1 the isomer shift comes out as −0.54 mm/s.", "At Au1, a coarser mesh of k-points changes the quadrupole splitting by 0.01 mm/s.", "At Au1 the calculation gives a contact hyperfine field of size 19.5 T.", "At Au2 the isomer shift comes out as +0.14 mm/s.", "At Au2, a coarser mesh of k-points changes the quadrupole splitting by 0.01 mm/s.", "At Au2 the calculation gives a contact hyperfine field of size 40.2 T.", "By Löwdin's projections in the DFT code, Au1's d orbitals hold 9.74 electrons, and dxy + dx²−y² − (dxz + dyz)/2 − dz² is +0.01, with z along the axis of Vzz; Au2's d orbitals hold 9.72 electrons, and dxy + dx²−y² − (dxz + dyz)/2 − dz² is +0.01, with z along the axis of Vzz. These counts move charge from anions to cations, so they compare only between sites with like neighbours, and to about 0.03 electron. A positive imbalance makes Vzz more positive, but uneven p orbitals, which aren't counted, often outweigh it.", "The isomer shift is against a source in Pt, from the density at the nucleus by a straight line that is fitted to the measured shifts of 12 sites. It misses those by nearly a fifth of their range, so the shift isn't given as a value."]}, "run_times": {"this_property": ["r²SCAN single point with electric field gradients (8 atoms, 3,072 k-points, spin-polarised): 98 s on 16 vCPUs (Intel Xeon).", "r²SCAN single point with electric field gradients on a coarser k-mesh as a check (8 atoms, 1,536 k-points, spin-polarised): 2.5 min on 4 vCPUs (Intel Xeon).", "r²SCAN single point (8 atoms, 1,600 k-points, spin-polarised): 41 s on 16 vCPUs (AMD EPYC).", "Together these used 47 vCPU-minutes."]}}